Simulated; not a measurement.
{"formula": "AgReF6", "space_group": "R-3", "property": "effective masses", "method": {"name": "r²SCAN without spin–orbit coupling or phonons, as the bare bands' conductivity masses, averaged over each edge's carriers at 300 K", "program": "The DFT code and BoltzTraP2 26.3.1"}, "notes": ["A carrier's mass is the harmonic mean over directions.", "The distance to the next band is the least at one k-point, among the states within 0.1 eV of the edge.", "The masses are averaged over magnetic domains.", "A density-of-states mass is that of one band with both spins which would hold as many carriers.", "Spin–orbit coupling on its heavy atoms can change the masses markedly.", "The moments are held in their order, which a real crystal may have lost at 300 K. Another order, even of nearly the same energy, can halve or double a heavy mass.", "Coordinates of k are in the reciprocal axes of the conventional cell.", "The remaining notes are on the crystal's structure and ground state.", "The magnetic orders were compared without spin–orbit coupling, which is strong on Re, and can change which is lowest.", "r²SCAN can choose the wrong magnetic order, or give one to a crystal that really has none."], "caution": "Some of these results are doubtful; see the notes after them.", "values": {"electron_mass_mₑ": 11, "electron_masses_by_direction_mₑ": {"in the ab plane": 11, "along c": 11}, "electron_density_of_states_mass_mₑ": 9.3, "effective_density_of_conduction_states_at_300_K_per_cm3": 7.1e+20, "conduction_bottom_at": "zone-boundary point k = (0.5, 0, 0.5)", "distance_to_the_next_conduction_band_of_its_spin_eV": 3.01, "distance_to_the_conduction_bottom_of_the_other_spin_eV": 0.86, "hole_mass_mₑ": 3.6, "hole_masses_by_direction_mₑ": {"in the ab plane": 3.9, "along c": 3.2}, "hole_density_of_states_mass_mₑ": 2.6, "effective_density_of_valence_states_at_300_K_per_cm3": 1e+20, "valence_top_at": "Γ", "distance_to_the_next_valence_band_of_its_spin_eV": 0.14, "distance_to_the_valence_top_of_the_other_spin_eV": 0.96}, "structure": {"cell": {"a": 5.222, "c": 15.674}, "sites": [["Ag", "3a", 0, 0, 0], ["Re", "3b", 0, 0, 0.5], ["F", "18f", 0.0172, 0.3023, 0.4289]], "relaxed_in": "r²SCAN", "starting_structure": "a calculated one, made by putting other elements into a structure from the Materials Project or the Crystallography Open Database and relaxing it with the learned potential PET-OMat"}, "ground_state": {"method": "r²SCAN", "program": "dft", "energy_above_hull_meV_per_atom": 0, "magnetic_order": "ferromagnetic", "kind_of_order_is_decided_in_this_method": false}, "notes_on_the_results": {"notes": ["The gap of these bands, 0.21 eV, is well under HSE06's, 1.66, so their edges may be other states than the real ones, or have other shapes.", "The remaining notes are on the crystal's structure and ground state.", "The magnetic order is undecided, since the lowest states are too close to rank with confidence.", "A distortion to a lower symmetry strains the crystal by up to 2.5% and shifts atoms by up to 0.06 Å, which is averaged out in the structure that is given.", "Without a U, the gap in r²SCAN of a compound with moments on an open d shell can be several times too narrow."], "on_the_method": {"known_error": "We have no test on magnets or on bands as narrow as its electrons' and holes', whose masses depend strongly on the functional, and whose real carriers often hop as small polarons."}}, "run_times": {"this_property": ["r²SCAN single point with band energies, 4 runs (8 atoms, 336 k-points, spin-polarised): from 9 s (bands at 305 k-points) to 37 s (bands at 320 k-points) on 16 vCPUs, summing to 91 s.", "BoltzTraP2, band interpolation and Boltzmann transport (8 atoms, 3 bands, 491 irreducible k-points): 4 s on 4 vCPUs (AMD EPYC).", "Together these used 25 vCPU-minutes."]}}